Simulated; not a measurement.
{"formula": "LaGaSe3", "space_group": "C2/m", "property": "orbital make-up of the electronic states", "method": {"name": "r²SCAN+rVV10, with Löwdin's projections of the states", "program": "our DFT code", "known_error": "In our tests on 61 crystals, our DFT code and VASP agreed within 0.05 eV on a centre and 1 point on a share nine times in ten, but another choice of orbitals often changes a share by 10 to 60% of itself, and typically moves a centre by 0.1 eV, or by 0.3 for an early metal's d and 0.7 for a metal's p."}, "notes": ["Our DFT code projects the states on free atoms' orbitals, made orthogonal by Löwdin's method, and our own script averages over energy, so counts and shares are approximate.", "A shell's centre is the mean energy of the middle 80% of its filled states, over all its element's atoms, and its marks are the means around their 10% and 90% points. Its count includes its share of the bonds, so a formally empty shell has one too.", "Energies are from the valence-band top, and states are counted down to −12 eV, or −17 for La 5d, Ga 4s, Ga 4p and Se 4p. A shell may have gaps between its marks, so its centre is a mean and needn't be a level. Weight in a distant band can pull a mark far out, and the centre too.", "The shares of the highest filled and the lowest empty state are means over any states that are degenerate with them. Those within 0.3 eV can differ, since a flatter band nearby can outweigh that state.", "The rest of the states lies in shells that aren't named, such as most elements' outer s, or in no orbital, as between the atoms. Most metals' empty p shells aren't projected on, so their neighbours' counts and shares take in part of that weight.", "The d shell of La is wide enough to take in part of the neighbours' states, so its weight in the filled states can be too high.", "The f shell of La is empty in the free atom, so its count is mixed in from other states, and its weight in the filled states depends much on the projection.", "r²SCAN puts the empty f levels of La too low, so their share of the lowest empty states can be too high.", "These states are calculated without spin–orbit coupling, which would split Se 4p.", "The remaining notes are on the crystal's structure and ground state.", "The gap in r²SCAN+rVV10 is typically 20 to 30% too narrow, by our tests."], "structure": {"cell": {"a": 12.742, "b": 9.222, "c": 4.478, "beta": 90.58}, "sites": [["La", "4i", 0.2296, 0, 0.7603], ["Ga", "4g", 0, 0.3148, 0], ["Se", "4i", 0.3977, 0, 0.2577], ["Se", "8j", 0.1397, 0.1982, 0.2567]], "relaxed_in": "r²SCAN+rVV10", "starting_structure": "a calculated one from the Alexandria database"}, "values": {"filled_shells": {"La 5d": {"electrons_per_atom": 1.7, "centre_eV": null, "lower_mark_eV": null, "upper_mark_eV": -0.9}, "La 4f": {"electrons_per_atom": 0.2, "centre_eV": -1.44, "lower_mark_eV": -3.3, "upper_mark_eV": -0.5}, "Ga 4s": {"electrons_per_atom": 1.0, "centre_eV": -7.31, "lower_mark_eV": -13.3, "upper_mark_eV": -4.3}, "Ga 4p": {"electrons_per_atom": 1.7, "centre_eV": null, "lower_mark_eV": null, "upper_mark_eV": -1.8}, "Se 4p": {"electrons_per_atom": 4.6, "centre_eV": -2.22, "lower_mark_eV": -4.9, "upper_mark_eV": -0.7}}, "shares_within_0.3_eV_of_the_valence_band_top_percent": {"Se 4p": 91, "La 5d": 2, "La 4f": 2, "Ga 4p": 1, "Ga 4s": 1, "the rest": 3}, "shares_within_0.3_eV_of_the_conduction_band_bottom_percent": {"La 5d": 41, "Ga 4s": 15, "Se 4p": 12, "La 4f": 12, "Ga 4p": 10, "the rest": 9}, "shares_of_the_highest_filled_state_percent": {"Se 4p": 93, "La 5d": 2, "Ga 4p": 2, "La 4f": 2, "the rest": 2}, "shares_of_the_lowest_empty_state_percent": {"La 5d": 50, "Ga 4p": 23, "La 4f": 8, "Ga 4s": 3, "Se 4p": 3, "the rest": 12}}, "ground_state": {"method": "r²SCAN+rVV10", "program": "our DFT code", "energy_above_hull_meV_per_atom": 66, "magnetic_order": "none"}, "notes_on_the_results": {"notes": ["Part of La 5d lies far down, among the s bands, which pull its lower mark down to −11.1 eV, and can pull its centre too, which comes out at −3.10 eV, so neither is given as a value.", "Part of Ga 4p lies far down, among the s bands, which pull its lower mark down to −12.9 eV, and can pull its centre too, which comes out at −5.85 eV, so neither is given as a value.", "The remaining notes are on the crystal's structure and ground state.", "Another structure of this formula, one from Alexandria in space group P2_1/c, lies 66 meV per atom below the crystal."]}, "run_times": {"this_property": ["Our DFT code, r²SCAN+rVV10 single point with density of states (10 atoms, 96 k-points, 832-point k-mesh for the density of states): 34 s on 16 vCPUs (AMD EPYC)."]}}